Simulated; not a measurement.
{"formula": "Li8CuN3", "space_group": "C2/m", "property": "orbital make-up of the electronic states", "method": {"name": "r²SCAN, with Löwdin's projections of the states", "program": "our DFT code", "known_error": "In our tests on 61 crystals, our DFT code and VASP agreed within 0.05 eV on a centre and 1 point on a share nine times in ten, but another choice of orbitals often changes a share by 10 to 60% of itself, and typically moves a centre by 0.1 eV, or by 0.3 for an early metal's d and 0.7 for a metal's p."}, "notes": ["Our DFT code projects the states on free atoms' orbitals, made orthogonal by Löwdin's method, and our own script averages over energy, so counts and shares are approximate.", "A shell's centre is the mean energy of the middle 80% of its filled states, over all its element's atoms, and its marks are the means around their 10% and 90% points. Its count includes its share of the bonds, so a formally empty shell has one too.", "What a shell has below the lowest energy that is counted, as in the 2s bands of N, O and F, is left out, so its count can be short.", "Energies are from the valence-band top, and states are counted down to −12 eV. A shell may have gaps between its marks, so its centre is a mean and needn't be a level. Weight in a distant band can pull a mark far out, and the centre too.", "The shares of the highest filled and the lowest empty state are means over any states that are degenerate with them. Those within 0.3 eV can differ, since a flatter band nearby can outweigh that state."], "caution": "Some of these results are doubtful; see the notes after them.", "values": {"filled_shells": {"Cu 3d": {"electrons_per_atom": 9.5, "centre_eV": -2.53, "lower_mark_eV": -3.8, "upper_mark_eV": -0.8}, "N 2p": {"electrons_per_atom": 4.9, "centre_eV": -2.01, "lower_mark_eV": -3.8, "upper_mark_eV": -0.6}}, "shares_within_0.3_eV_of_the_valence_band_top_percent": {"N 2p": 67, "Cu 3d": 27, "the rest": 5}, "shares_within_0.3_eV_of_the_conduction_band_bottom_percent": {"N 2p": 5, "Cu 3d": 1, "the rest": 94}, "shares_of_the_highest_filled_state_percent": {"N 2p": 73, "Cu 3d": 24, "the rest": 3}, "shares_of_the_lowest_empty_state_percent": {"N 2p": 2, "the rest": 98}}, "structure": {"cell": {"a": 9.814, "b": 3.625, "c": 7.311, "beta": 98.74}, "sites": [["Li", "4i", 0.0339, 0, 0.3711], ["Li", "4i", 0.3038, 0, 0.9746], ["Li", "4i", 0.3267, 0, 0.3366], ["Li", "4i", 0.3887, 0, 0.7212], ["Cu", "2a", 0, 0, 0], ["N", "2d", 0, 0.5, 0.5], ["N", "4i", 0.1631, 0, 0.1644]], "relaxed_in": "r²SCAN", "starting_structure": "a calculated one from the Alexandria database"}, "ground_state": {"method": "r²SCAN", "program": "our DFT code", "energy_above_hull_meV_per_atom": 0, "magnetic_order": "none"}, "notes_on_the_results": {"notes": ["The rest of the states lies in shells that aren't named, such as most elements' outer s, or in no orbital, as between the atoms. At the conduction-band bottom it is so large that the named shells are a poor description. Most metals' empty p shells aren't projected on, so their neighbours' counts and shares take in part of that weight.", "The remaining notes are on the crystal's structure and ground state.", "At its size, the gap in r²SCAN is typically 20 to 40% too narrow, by our tests, and can be under half the real one."]}, "run_times": {"this_property": ["Our DFT code, r²SCAN single point with density of states (12 atoms, 324 k-points, 2,048-point k-mesh for the density of states): 11 s on 16 vCPUs (AMD EPYC)."]}}